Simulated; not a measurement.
{"property": "core-level binding energies and their shifts (XPS)", "surface": "hydroxylated hexagonal La₂O₃(0001), with 10.0 OH per nm²", "species": "What this step leaves on the surface.", "step": "Surface group's replacement, on hydroxylated hexagonal La₂O₃(0001), with 10.0 OH per nm²: H₂O₂ replaces a surface OH with OOH, releasing H₂O", "equation": "OH* + H₂O₂ → OOH* + H₂O", "notation": "A star marks what is bound to the surface.", "molecules": ["H₂O₂, hydrogen peroxide", "H₂O, water"], "structure_from": "r²SCAN+rVV10 in our DFT code relaxed it, after a search with a learned potential. In that functional the step's energy is -0.59 eV, where a negative one is downhill. That doesn't show that the step occurs, and the product may have lower forms.", "series": ["Core levels after a step on several surfaces: H₂O₂ replaces a surface OH with OOH, releasing H₂O, changing the surface", "Core levels after a step on hydroxylated hexagonal La₂O₃(0001), with 10.0 OH per nm²: HY replaces a surface OH with Y, releasing H₂O, changing the molecule HY"], "slab": "The slab was cut from the bulk crystal, with 2 layers of five planes, of which the lowest is held. Water was split on it, at places that were sought with the learned potential PET-MAD and ranked in r²SCAN+rVV10. Its top layer is an oxyhydroxide, with one OH in twelve buried. Its back is bare and relaxed. Here its cell has 61 O, 36 La and 12 H in all, on 1.20 nm², which makes 0.83 of the added species per nm². The ending has many forms. This is the lowest that a search found in this cell, and an adsorbate may bring about a lower one. The clean face is metastable, as a rearranged form of a slab of 108 atoms lies about 0.2 eV lower in r²SCAN+rVV10.", "definition": "A binding energy is the energy that takes one electron out of that atom's core shell, with the other electrons relaxed and the nuclei held, as in the main line of an X-ray photoelectron spectrum (XPS). It counts from the clean face's vacuum level, with the substrate's own lines held where they are on the clean face, as spectra are aligned in practice. A measured spectrum counts from the sample's Fermi level, and so lies several eV lower, so it's the distances between the lines here, the substrate's included, that compare with one. A shift is this line less the other, so that a positive one is a higher binding energy. Its initial-state part is the change in the depth of the shell's Kohn–Sham level without a hole, and its final-state part is the rest, which is negative where the hole is better screened. Satellites, multiplets and vibrations are left out.", "method": "Plane-wave PAW DFT in VASP 6.6.1, in r²SCAN, HSE06 and PBEsol, all on that one structure, with a cutoff of 450 eV, real-space projectors, Gaussian smearing of 0.05 eV, the Γ point, and the Coulomb kernel cut off across the vacuum. The PAW files are O, La and H. Each energy is the difference of two self-consistent total energies, with and without the hole (ΔSCF). The hole is spherical and has no spin, and the rest of the core is frozen. The runs have no spin. The electron leaves the slab. Our own classical correction turns the thin slab, with a hole in every cell, into a thick solid with one hole. It treats the hole as a charge in a layered dielectric (after Komsa and Pasquarello, Phys. Rev. Lett. 110, 095505, 2013), whose permittivity is the slab's own answer to a field in r²SCAN. With a hole the bands' fillings are held, with few or no empty bands, so VASP's warnings of too few bands and of their order are expected. The energy is minimised until a step gains under 3 meV, or for at most 16 steps (twice, if those still gain over 30), in PBEsol from the ground state's orbitals, and then in each other functional from the last one's. That aims at the state which grows out of the ground state, though where the hole pulls an empty level down, electrons can drift into it. Charges are Bader's, from critic2, and count the hole's own. They're only a rough guide to a shift, since a hole makes its atom's basin swell, and the border between two atoms of one element moves easily. So a species' gain of Bader electrons overstates what the hole draws from the slab, most of all where its atom is bonded to the surface. A bond here is a distance within about 0.4 Å of the sum of two covalent radii.", "scale": "The calculation gives only differences, so each functional is made to match one measured line of each element, which no shift depends on: O 1s at 539.9 eV in H2O gas (as given by Ozaki et al., 2016).", "known_errors": "Our lab check was on OH, water and small molecules on oxides, half of them on TiO₂. r²SCAN missed 14 measured shifts between two lines of one element in one sample by 0.30 eV on average, or 11% of their mean size (HSE06 by 0.31 eV and PBEsol by 0.29 eV), and by 1.1 at most, and had the right sign in 14 of the 14 of 0.2 eV or more. It missed 4 distances between lines of unlike elements by 0.34 eV on average, or 0.16% (HSE06 by 0.26 eV and PBEsol by 0.53 eV), and by 0.5 at most. That met our own marks. It had no case like this one, with such a species on this sort of substrate, so these values' errors may be larger. On the molecules by which we chose the PAW files, r²SCAN's shifts differed on average from those of all-electron PySCF, whose whole core relaxes, by 0.03 eV for O (2%; 8 molecules; 0.05 eV in the final-state part alone). In tests on a few insulators and semiconductors, a line moved by 0.03 eV on average and 0.16 at most with the holes twice as far apart, at the same coverage (21 holes, in PBEsol); by 0.03 eV on average and 0.10 at most with a thicker slab (9 holes, in PBEsol); by 0.01 eV on average and 0.08 at most with a finer k-mesh (15 holes, in PBEsol); by 0.03 eV on average and 0.13 at most with a cutoff of 600 eV and exact projectors (9 holes, in r²SCAN). Between our thin slabs of one compound, the distance of the substrate's own lines from each other varies by up to about 0.4 eV (0.7 in SrTiO₃). No shift of a surface species from a free molecule was checked against measurements, and such a one also has the error of the face's vacuum level. The lines are for this coverage, and include the field of the species in the other cells. In three PBEsol tests outside metals, a quarter of the coverage moved a line by 0.14 to 0.37 eV, or 14 to 27% of the species' change to the vacuum level. A line also depends on its structure: bonds 0.02 Å shorter moved one molecule's Hf 4f by 0.22 eV.", "not_calculated": "La's line, which charge transfer splits in two.", "substrate": {"about": "Its own lines are of a hole on one atom near the clean slab's middle, which is only 6 Å under its outermost atoms, moved by their initial-state shifts to the mean of that element's atoms there.", "doubt": "The energy of the hole in O was slow to settle, so such a line, and the shifts from it, are less sure.", "binding_energy_eV": {"O 1s": {"r²SCAN": 532.08, "HSE06": 532.0, "PBEsol": 532.34}}, "standard_deviation_of_those_atoms'_levels_in_r²SCAN_eV": {"O": 0.11}, "electronic_permittivity_in_the_slab's_middle_in_r²SCAN": 4.2, "change_of_the_vacuum_level_from_the_clean_face's_in_r²SCAN_eV": 0.3}, "lines": [{"line": "O 1s", "atom": "O1", "which_is": "O in HO2, bonded to O, and to 3 La of the surface", "atoms_like_it_with_itself": 1, "bond_lengths_ang": {"O": [1.47], "surface La": [2.56, 2.59, 2.74]}, "height_over_the_clean_face's_outermost_heavy_atom_ang": -0.3, "doubt": "Its energy was slow to settle, as La₂O₃'s is without a hole too, and so is a little less sure.", "binding_energy_eV": {"r²SCAN": 535.2, "HSE06": 535.23, "PBEsol": 535.36}, "shifts": [{"from": "the substrate's own line", "eV": {"r²SCAN": 3.12, "HSE06": 3.23, "PBEsol": 3.02}, "initial-state_part_in_r²SCAN_eV": 2.15, "final-state_part_in_r²SCAN_eV": 0.97}, {"from": "free H2O2's O bonded to H and O", "eV": {"r²SCAN": -5.68, "HSE06": -5.66, "PBEsol": -5.61}, "initial-state_part_in_r²SCAN_eV": -2.59, "final-state_part_in_r²SCAN_eV": -3.09}], "in_r²SCAN": {"bader_charge_without_and_with_the_hole_e": [-0.72, -0.36], "species'_gain_of_bader_electrons_with_the_hole": 0.32, "correction_for_the_hole's_images_already_included_eV": 2.93}}, {"line": "O 1s", "atom": "O2", "which_is": "O in HO2, bonded to H and O, and to La of the surface", "atoms_like_it_with_itself": 1, "bond_lengths_ang": {"H": [1.02], "O": [1.47], "surface La": [2.56]}, "hydrogen_bonds": ["donated to O, 1.60 Å from the H"], "height_over_the_clean_face's_outermost_heavy_atom_ang": 0.6, "doubt": "Its energy was slow to settle, as La₂O₃'s is without a hole too, and so is a little less sure.", "binding_energy_eV": {"r²SCAN": 536.39, "HSE06": 536.46, "PBEsol": 536.52}, "shifts": [{"from": "the substrate's own line", "eV": {"r²SCAN": 4.31, "HSE06": 4.46, "PBEsol": 4.19}, "initial-state_part_in_r²SCAN_eV": 3.15, "final-state_part_in_r²SCAN_eV": 1.16}, {"from": "free H2O2's O bonded to H and O", "eV": {"r²SCAN": -4.49, "HSE06": -4.44, "PBEsol": -4.45}, "initial-state_part_in_r²SCAN_eV": -1.6, "final-state_part_in_r²SCAN_eV": -2.89}], "in_r²SCAN": {"bader_charge_without_and_with_the_hole_e": [-0.75, -0.46], "species'_gain_of_bader_electrons_with_the_hole": 0.35, "correction_for_the_hole's_images_already_included_eV": 2.96}}, {"line": "O 1s", "atom": "O3", "which_is": "surface O bonded to H and 2 La", "atoms_like_it_with_itself": 1, "bond_lengths_ang": {"H": [0.97], "La": [2.5, 2.65]}, "hydrogen_bonds": ["donated to O, 2.17 Å from the H", "accepted from O, 1.60 Å from the H"], "height_over_the_clean_face's_outermost_heavy_atom_ang": -0.4, "doubt": "Its energy was slow to settle, as La₂O₃'s is without a hole too, and so is a little less sure.", "binding_energy_eV": {"r²SCAN": 534.42, "HSE06": 534.37, "PBEsol": 534.46}, "shifts": [{"from": "the substrate's own line", "eV": {"r²SCAN": 2.34, "HSE06": 2.37, "PBEsol": 2.12}, "initial-state_part_in_r²SCAN_eV": 1.02, "final-state_part_in_r²SCAN_eV": 1.32}], "in_r²SCAN": {"bader_charge_without_and_with_the_hole_e": [-1.36, -0.86], "correction_for_the_hole's_images_already_included_eV": 2.9}}], "agreement_of_the_functionals": {"shifts_whose_sign_they_agree_on": 5, "shifts_whose_sign_they_disagree_on": 0, "their_mean_span": "0.17 eV, or 4% of the shifts' mean size"}, "clean_face's_top_atoms'_binding_energies_in_r²SCAN_eV": ["O bonded to H and 2 La, 0.0 Å deep: 534.17", "O bonded to H and 3 La, 0.3 Å deep: 534.66", "O bonded to 4 La, 2.4 Å deep: 532.16", "O bonded to 6 La, 3.3 Å deep: 531.82", "O bonded to 5 La, 3.2 Å deep: 531.90"], "structure": {"about": "In Å, with z along the outward normal. The atoms with lines are numbered, and the rest of the species and the slab's nearest atoms follow.", "cell_ang": [[11.786, 0.0, 0.0], [-5.893, 10.207, 0.0], [0.0, 0.0, 23.0]], "atoms": ["O1 0.00 0.00 0.00", "O2 -0.51 -1.01 0.93", "O3 -2.78 -0.46 -0.09", "H -1.50 -0.84 0.79", "H -3.64 -0.32 0.33", "H 0.30 2.26 0.33", "La -1.84 1.45 -1.41", "H -2.04 -3.31 0.90", "La -0.18 -2.20 -1.31", "La 1.92 0.83 -1.53", "La -4.03 -2.32 -1.50", "O 0.42 2.55 -0.58", "H 2.52 -0.67 0.87", "O -2.08 -3.50 -0.04", "O -5.69 -0.70 -0.28", "O -0.37 0.31 -2.92", "H 1.80 -3.10 0.98", "O -4.16 -0.28 -3.00", "O 3.20 -0.37 0.26", "O 1.85 -1.51 -2.25", "O 1.88 -3.26 0.03", "H -6.23 -0.75 0.51"]}, "run_times": ["the ground state of a slab in VASP, in PBEsol and then r²SCAN and then HSE06, with its answer to a field (109 atoms): 3,995 s on 16 vCPUs (AMD EPYC).", "a core hole of a slab in VASP, in PBEsol and then r²SCAN and then HSE06, 3 runs (109 atoms): 2,027 to 2,408 s each on 16 vCPUs (AMD EPYC, Intel Xeon)."]}